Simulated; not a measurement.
{"material": "amorphous SiO₂/largely crystalline HfO₂ with an oxide layer of 75% Ge and 25% Th", "family": "dipole layers between amorphous silica and largely crystalline hafnia", "design": {"dopant": "Ge", "codopant": "Th", "share": 25}, "added_cations_1e14_per_cm2": {"Ge": 5.44, "Th": 1.81}, "method": "Learned potentials made this structure. NEP89 quenched the two films, and PET-MAD relaxed them, and then, with every mass set to 25 u, melted the middle of the stack at 5000 K, held it at 3200 K for 4.5 ps, cooled it to 1400 K in 9 ps and then to 100 K, and relaxed it. r²SCAN at 500 eV (PAW, Γ point, dipole correction) then relaxed it for up to 12 steps, towards 0.12 eV/Å. Atoms tagged 0 stayed where the potentials put them, and those tagged 2 moved as one body. The undoped stacks' and crystalline oxides' values were calculated beforehand in the DFT code, with the same PAW files. A threshold shift is the vacuum step of a blank, which is the same stack with a layer of HfO₂, less this stack's.", "check_against_measurements": "This method missed its check: for six elements, differences between mean shifts were 0.32 V off, where 0.25 was allowed and predicting no change gives 0.44. That supports a large change's direction, and not its size. The other quantities are unchecked. No measured shift was compared for Ge. No measured shift was compared for Th.", "limits": "There is no silicon channel, gate metal or fixed charge, and the layer was put at the interface by hand. The potentials have no explicit long-range electrostatics. PET-MAD's energies favour large dipoles more than r²SCAN's do, so it probably exaggerates differences between layers. The slab's free faces can set its gap. The melt's height is fixed by an assumed volume for each oxide, which the added thickness mostly repeats.", "note": "This is one small glass. Its step scatters from glass to glass by 0.6 to 1.2 V, depending on the layer, so only the mean of many is a prediction. A state's shares are as the DFT code divides it among the atoms, and another division would give other shares.", "zero_of_the_shifts": "The blank only adds HfO₂ to HfO₂, which should shift nothing, yet its vacuum step lies 0.26 ± 0.05 V from that of the stack with no layer, for an unknown cause. So the zero of these shifts is unsure by about that much, and those from the blank were mostly more negative than the measured ones. This layer's mean shift is negative from the blank and positive from the stack with no layer, so the calculation doesn't show which way it moves a threshold.", "threshold_shift_of_all_cells_V": {"mean": -0.106, "standard_error": 0.07, "cells": 124, "mean_from_the_stack_with_no_layer": 0.166}, "r2SCAN": {"vacuum_step_hafnia_less_silica_eV": -1.902, "slab_gap_eV": 3.8, "highest_filled_state_shares": {"Si": 0.0, "O": 0.95, "Hf": 0.04, "Ge": 0.01, "Th": 0.0}, "lowest_empty_state_shares": {"Si": 0.0, "O": 0.4, "Hf": 0.6, "Ge": 0.0, "Th": 0.0}, "threshold_shift_V": 0.423, "largest_force_left_eV_per_angstrom": 0.1, "dopants": {"Ge": {"effective_coordination_number": 3.96, "oxygen_bond_angstrom": 1.753, "share_of_its_oxygens_on_Si": 0.45, "share_of_its_oxygens_on_Hf": 0.41}, "Th": {"effective_coordination_number": 4.95, "oxygen_bond_angstrom": 2.297, "share_of_its_oxygens_on_Si": 0.27, "share_of_its_oxygens_on_Hf": 0.73}}, "Si_O_Si_bridges": 39, "oxygens_on_one_Si": 18, "O_O_bonds": 0}, "structure_from_the_learned_potentials": {"cell_angstrom": [10.5, 10.5, 29.0], "elements": "Si O Si O O O O O O Si O O Si O O O Si O O O Si O O O Si O O O O O Si O Si Si Si Si Si Si O O O O O Si Si O O O Si O O Si O Si Si O O Si O Si O O O O Si O O O O O Si O O Hf O O O O O O O O Hf Hf O Hf O O Hf O O O O O O O O O Hf Hf Hf Hf Hf Hf Hf O Hf O O O O O Hf Hf Hf Hf O O O Hf O O O Hf O O O Hf O O O O O Hf Hf O O O O Hf O Hf O O Ge O O Th O Th Ge O Ge O O O O O O O Ge O Ge O O Ge O O", "tags": "001010011000010001111111000001010000111000110110110101100110010001101110211221221112112121212112221212111221111211212211222211222212122112121221111111111111111111111111", "positions_angstrom": [[4.132, 8.754, 5.82], [2.688, 8.373, 5.118], [8.033, 3.807, 16.886], [7.721, 10.191, 6.181], [7.065, 7.427, 12.152], [3.812, 10.216, 6.428], [1.936, 1.716, 5.938], [6.234, 1.627, 9.955], [0.578, 2.652, 13.74], [5.612, 3.394, 6.532], [0.353, 2.418, 8.028], [10.269, 0.332, 6.534], [8.254, 7.881, 8.355], [9.404, 3.183, 10.136], [8.756, 3.938, 7.79], [3.432, 5.638, 8.238], [9.342, 2.672, 8.622], [8.351, 0.09, 10.637], [8.952, 0.229, 17.428], [3.193, 10.382, 10.358], [9.782, 1.823, 13.17], [1.976, 2.206, 10.39], [4.211, 0.603, 14.864], [1.862, 6.285, 10.196], [0.407, 1.832, 6.49], [3.043, 1.366, 8.208], [9.001, 9.326, 8.338], [4.945, 4.82, 6.109], [0.233, 7.231, 5.44], [10.307, 0.679, 12.117], [9.237, 6.753, 5.878], [3.611, 7.991, 9.476], [8.638, 3.799, 6.164], [2.546, 6.866, 8.863], [3.883, 5.871, 6.683], [1.753, 7.31, 5.966], [2.682, 5.887, 11.581], [8.49, 3.99, 11.236], [0.629, 10.463, 9.83], [9.83, 2.774, 5.663], [2.514, 5.866, 5.788], [5.71, 3.415, 8.136], [2.394, 4.302, 11.848], [3.097, 2.932, 11.311], [7.04, 8.724, 5.962], [5.327, 6.892, 14.122], [10.224, 6.708, 15.011], [8.46, 1.379, 8.144], [5.827, 3.164, 9.76], [1.995, 6.584, 12.833], [4.424, 7.41, 6.708], [8.444, 7.189, 11.287], [5.634, 8.903, 5.158], [4.188, 9.125, 10.472], [4.537, 6.871, 15.531], [9.16, 6.843, 7.501], [8.917, 5.226, 5.45], [2.118, 0.821, 9.588], [7.944, 7.229, 9.755], [3.354, 1.25, 6.639], [6.888, 8.104, 7.484], [9.575, 8.455, 11.365], [7.098, 3.296, 5.867], [4.581, 2.198, 6.128], [8.854, 0.055, 7.294], [2.941, 7.144, 15.368], [3.028, 3.57, 14.906], [1.863, 7.658, 7.585], [8.909, 5.586, 11.547], [5.749, 9.544, 10.175], [9.883, 10.107, 10.962], [8.114, 7.74, 5.215], [9.174, 1.633, 23.828], [4.604, 3.549, 16.108], [1.932, 1.311, 16.309], [6.364, 1.631, 23.878], [9.174, 5.136, 23.825], [10.358, 5.173, 19.943], [1.434, 3.382, 22.066], [3.93, 8.632, 23.829], [8.202, 5.236, 16.208], [10.012, 6.6, 17.885], [6.608, 8.5, 17.746], [10.469, 10.38, 23.454], [3.638, 2.955, 17.787], [6.755, 3.556, 19.469], [3.925, 1.638, 23.824], [1.149, 4.789, 16.598], [7.802, 1.633, 22.355], [8.098, 1.848, 20.184], [3.966, 6.881, 21.869], [3.738, 0.159, 18.111], [9.18, 8.634, 23.828], [8.576, 2.653, 15.945], [8.093, 8.16, 16.405], [3.922, 5.136, 23.829], [6.364, 5.131, 23.879], [3.959, 3.389, 21.869], [8.803, 10.466, 19.452], [5.219, 6.882, 23.454], [8.903, 6.82, 19.697], [2.553, 5.133, 22.353], [3.619, 3.378, 19.723], [1.172, 5.349, 18.428], [4.092, 6.77, 19.788], [6.685, 3.383, 22.065], [10.471, 6.882, 23.45], [8.747, 3.609, 18.365], [4.808, 5.484, 16.291], [10.35, 8.52, 19.69], [1.344, 3.293, 18.945], [9.211, 3.381, 21.871], [2.328, 1.676, 14.219], [1.898, 1.289, 18.253], [7.801, 5.133, 22.354], [4.811, 0.068, 19.705], [9.214, 10.381, 21.87], [1.115, 5.133, 23.876], [1.414, 9.71, 17.831], [9.96, 3.118, 19.9], [1.114, 1.631, 23.882], [6.371, 8.634, 23.88], [6.688, 10.381, 22.062], [5.214, 3.383, 23.452], [0.054, 1.182, 19.424], [7.817, 5.049, 20.332], [6.69, 6.884, 22.068], [5.222, 10.381, 23.453], [1.438, 10.383, 22.066], [3.964, 10.379, 21.871], [2.383, 7.057, 18.429], [9.214, 6.884, 21.868], [5.127, 4.912, 19.585], [2.557, 8.634, 22.355], [2.55, 1.633, 22.355], [6.822, 0.284, 15.571], [2.665, 5.186, 20.179], [1.44, 6.884, 22.06], [5.369, 2.125, 19.843], [10.465, 3.381, 23.455], [4.334, 8.643, 12.044], [7.806, 8.633, 22.356], [1.121, 8.631, 23.877], [5.111, 8.392, 19.333], [6.659, 0.316, 10.984], [6.97, 4.028, 10.599], [1.843, 10.228, 14.257], [1.336, 5.288, 14.498], [8.759, 2.994, 12.539], [2.851, 9.504, 15.925], [9.109, 6.759, 16.321], [3.41, 1.984, 12.56], [5.318, 7.234, 12.424], [7.288, 6.854, 18.527], [5.04, 8.146, 16.464], [6.345, 0.573, 12.7], [2.868, 1.519, 20.198], [4.386, 3.388, 10.438], [6.493, 3.53, 17.431], [8.031, 8.682, 20.239], [1.466, 8.52, 19.092], [6.672, 10.331, 18.789], [5.814, 1.067, 14.313], [9.18, 0.812, 14.313], [5.826, 2.762, 14.728], [8.443, 0.898, 15.895], [2.747, 8.642, 20.284], [4.338, 6.037, 11.564]]}, "structure_after_r2SCAN": {"cell_angstrom": [10.5, 10.5, 29.0], "elements": "Si O Si O O O O O O Si O O Si O O O Si O O O Si O O O Si O O O O O Si O Si Si Si Si Si Si O O O O O Si Si O O O Si O O Si O Si Si O O Si O Si O O O O Si O O O O O Si O O Hf O O O O O O O O Hf Hf O Hf O O Hf O O O O O O O O O Hf Hf Hf Hf Hf Hf Hf O Hf O O O O O Hf Hf Hf Hf O O O Hf O O O Hf O O O Hf O O O O O Hf Hf O O O O Hf O Hf O O Ge O O Th O Th Ge O Ge O O O O O O O Ge O Ge O O Ge O O", "tags": "001010011000010001111111000001010000111000110110110101100110010001101110211221221112112121212112221212111221111211212211222211222212122112121221111111111111111111111111", "positions_angstrom": [[4.132, 8.754, 5.82], [2.688, 8.373, 5.118], [7.912, 3.904, 16.663], [7.721, 10.191, 6.181], [7.059, 7.44, 12.131], [3.812, 10.216, 6.428], [1.936, 1.716, 5.938], [6.261, 1.693, 9.995], [0.482, 2.719, 13.588], [5.612, 3.394, 6.532], [0.353, 2.418, 8.028], [10.269, 0.332, 6.534], [8.254, 7.881, 8.355], [9.378, 3.196, 10.133], [8.756, 3.938, 7.79], [3.432, 5.638, 8.238], [9.342, 2.672, 8.622], [8.302, 0.033, 10.606], [8.719, -0.004, 17.206], [3.154, 10.392, 10.362], [9.692, 1.858, 13.062], [1.954, 2.227, 10.358], [4.08, 0.676, 14.772], [1.824, 6.272, 10.154], [0.407, 1.832, 6.49], [3.043, 1.366, 8.208], [9.001, 9.326, 8.338], [4.945, 4.82, 6.109], [0.233, 7.231, 5.44], [10.246, 0.73, 12.025], [9.237, 6.753, 5.878], [3.59, 8.003, 9.467], [8.638, 3.799, 6.164], [2.546, 6.866, 8.863], [3.883, 5.871, 6.683], [1.753, 7.31, 5.966], [2.712, 5.908, 11.498], [8.445, 4.028, 11.196], [0.605, 10.477, 9.786], [9.83, 2.774, 5.663], [2.514, 5.866, 5.788], [5.71, 3.415, 8.136], [2.386, 4.335, 11.807], [3.093, 2.971, 11.241], [7.04, 8.724, 5.962], [5.223, 6.78, 14.003], [10.095, 6.755, 14.684], [8.46, 1.379, 8.144], [5.819, 3.208, 9.745], [2.057, 6.67, 12.722], [4.424, 7.41, 6.708], [8.446, 7.206, 11.279], [5.634, 8.903, 5.158], [4.163, 9.147, 10.446], [4.408, 6.98, 15.383], [9.16, 6.843, 7.501], [8.917, 5.226, 5.45], [2.095, 0.83, 9.57], [7.94, 7.233, 9.753], [3.354, 1.25, 6.639], [6.888, 8.104, 7.484], [9.585, 8.46, 11.347], [7.098, 3.296, 5.867], [4.581, 2.198, 6.128], [8.854, 0.055, 7.294], [2.823, 7.273, 15.202], [2.96, 3.692, 14.702], [1.863, 7.658, 7.585], [8.914, 5.602, 11.535], [5.703, 9.586, 10.099], [9.854, 10.105, 10.909], [8.114, 7.74, 5.215], [9.07, 1.935, 23.56], [4.505, 3.71, 15.923], [1.775, 1.507, 16.067], [6.262, 1.933, 23.61], [9.071, 5.438, 23.557], [10.223, 5.45, 19.657], [1.332, 3.684, 21.798], [3.827, 8.934, 23.561], [8.109, 5.271, 15.876], [9.858, 6.828, 17.532], [6.577, 8.894, 17.26], [10.366, 10.682, 23.186], [3.497, 3.12, 17.548], [6.614, 3.834, 19.25], [3.822, 1.94, 23.556], [1.06, 4.96, 16.387], [7.699, 1.935, 22.087], [7.962, 2.139, 19.952], [3.863, 7.183, 21.601], [3.591, 0.383, 17.863], [9.077, 8.936, 23.56], [8.494, 2.62, 15.919], [7.86, 8.205, 15.827], [3.819, 5.438, 23.561], [6.26, 5.433, 23.611], [3.856, 3.691, 21.601], [8.594, 10.741, 19.25], [5.116, 7.184, 23.186], [8.791, 7.104, 19.388], [2.45, 5.436, 22.085], [3.475, 3.655, 19.462], [1.046, 5.649, 18.156], [4.024, 7.065, 19.489], [6.582, 3.685, 21.797], [10.368, 7.184, 23.182], [8.606, 3.893, 18.152], [4.624, 5.647, 16.253], [10.302, 8.636, 19.496], [1.234, 3.577, 18.717], [9.108, 3.683, 21.603], [2.239, 1.752, 14.052], [1.765, 1.551, 17.991], [7.698, 5.435, 22.086], [4.683, 0.318, 19.428], [9.11, 10.683, 21.602], [1.012, 5.435, 23.608], [1.248, 9.969, 17.622], [9.86, 3.406, 19.637], [1.011, 1.934, 23.614], [6.268, 8.936, 23.612], [6.585, 10.684, 21.794], [5.111, 3.685, 23.184], [-0.149, 1.462, 19.046], [7.66, 5.383, 20.054], [6.586, 7.186, 21.8], [5.118, 10.683, 23.185], [1.335, 10.685, 21.798], [3.861, 10.681, 21.604], [2.289, 7.353, 18.125], [9.111, 7.186, 21.6], [5.001, 5.183, 19.305], [2.454, 8.936, 22.087], [2.448, 1.935, 22.087], [6.666, 0.294, 15.49], [2.552, 5.501, 19.897], [1.338, 7.186, 21.792], [5.221, 2.401, 19.6], [10.362, 3.683, 23.187], [4.35, 8.655, 12.008], [7.703, 8.935, 22.088], [1.018, 8.933, 23.61], [5.024, 8.662, 18.966], [6.627, 0.317, 10.947], [6.942, 4.118, 10.551], [1.718, 10.331, 14.057], [1.235, 5.323, 14.262], [8.63, 3.009, 12.491], [2.679, 9.576, 15.75], [8.935, 6.86, 15.956], [3.46, 2.024, 12.472], [5.313, 7.222, 12.336], [7.256, 7.308, 18.156], [4.922, 8.344, 16.17], [6.296, 0.526, 12.667], [2.712, 1.805, 19.952], [4.359, 3.444, 10.367], [6.369, 3.691, 17.207], [7.947, 8.97, 20.023], [1.377, 8.768, 18.856], [6.546, 10.651, 18.568], [5.672, 1.113, 14.201], [9.085, 0.836, 14.194], [5.757, 2.797, 14.616], [8.315, 0.885, 15.744], [2.682, 8.937, 20.018], [4.357, 6.053, 11.417]]}, "run_times": ["melt and quench of 2 cells with the learned potential PET-MAD, 64 runs (168 atoms): 2,076 to 5,942 s each on 4 vCPUs (AMD EPYC, Intel Xeon).", "r²SCAN relaxation, 127 runs (168 atoms): 163 to 1,431 s each on 16 vCPUs (AMD EPYC, Intel Xeon).", "HSE06 single point, 4 runs (168 atoms): 518 to 877 s each on 16 vCPUs (AMD EPYC, Intel Xeon)."]}